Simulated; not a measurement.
{"reaction": "TaF(OH)4 → Ta(OH)4 + F", "what": "Loss of F from fluorotetrahydroxotantalum as a radical, in the gas", "ligands": {"OH": "hydroxo"}, "about": "Each species is calculated as one uncharged molecule in vacuum, in its lowest form found, whatever its form in a real solid, liquid or vapour. Molecules are chosen to fill series, and some have never been made.", "series": ["Loss of X from Ta(OH)4X as a radical, in the gas", "Loss of F from TaFZ4 as a radical, in the gas", "Loss of F from TaFₙ(OH)₅₋ₙ as a radical, in the gas"], "method": {"program": "The DFT code, in Gaussian basis sets, with all electrons and scalar relativity (X2C).", "structures": "Shapes, conformers and spins were searched with the learned potential OrbMol-v2. The lowest few of each spin were then relaxed in PBE0-D3(BJ), which also gave the harmonic vibrations. That used x2c-TZVPPall on C and H, and the energies' basis on other atoms.", "energies": "Single points on those structures, each with a search for lower electronic states, in x2c-TZVPPall (quadruple zeta from K on) with added diffuse functions, and with no counterpoise correction. Open shells are unrestricted, and so is a singlet where that lowers it. Each species has the spin that is lowest in ωB97M-V, which is the main method. ωB97M(2) is a double hybrid. Its second-order term can fail badly for a partly filled d shell, above all in the first row.", "CCSD(T)": "On restricted Hartree–Fock orbitals, in x2c-TZVPPall, plus MP2's change on going to x2c-QZVPPall with added diffuse functions. Hf to Hg instead have cc-pwCVTZ-PP and cc-pwCVQZ-PP, with core potentials. The valence is correlated, with any shells just under it, and the rest is frozen. It isn't extrapolated to a complete basis.", "thermal_terms": "An ideal gas at 1 bar, of rigid rotors with PBE0-D3(BJ)'s unscaled harmonic vibrations. The entropy of modes under about 100 cm⁻¹ is damped by Grimme's formula. Only one conformer counts, so entropies and free energies of floppy molecules are rough. All the methods share these terms, and the spin–orbit shift.", "charges_and_bond_orders": "Intrinsic charges and spin populations come from the DFT code's own form of intrinsic atomic orbitals, and bond orders are Wiberg–Mayer indices in similar orbitals.", "spin_orbit_coupling": "Its shift is that of self-consistent two-component PBE0, in a triple-zeta basis with spin–orbit core potentials on heavy atoms. A light degenerate radical has its first-order lowering instead, and a free F, Cl or Br atom has its hydride's shift plus that lowering (an atom's from the DFT code's built-in PBE atom)."}, "check_against_measurements": "On 30 measured transition metals' bond enthalpies (nearly all to F, Cl or methyl, and none of them to Zr or Hf), ωB97M-V is off by a mean of 18 kJ/mol (4.8%), and passes the marks that were set beforehand. Its changes between like molecules are 23% off, and 47 of the 49 clear ones have the right sign. The other methods' mean errors are PBE0-D3(BJ) 3.7%, r²SCAN-D4 6.2%, ωB97M(2) 5.3%, CCSD(T) 3.8% on 25. CCSD(T)'s leaves out 1 case with a free Cu atom or opposed spins, withheld by a rule made after this check showed that such values can be far off.", "check_of_the_search": "Of 139 random reactions that were searched again, with 2.5 times the effort and other random starts, 0 of 263 species and 2 of 32 saddles came out over 4 kJ/mol lower. The largest fall in a barrier was 41 kJ/mol (13%). The reaction enthalpies moved by a mean of 0.1 kJ/mol (0.04%). That leaves out 1 whose repeat hadn't ended.", "products_less_reactants": {"enthalpy_at_298_K_kJ_per_mol": {"ωB97M-V": 596.4, "PBE0-D3(BJ)": 585.0, "r²SCAN-D4": 604.4, "ωB97M(2)": 599.8, "CCSD(T)": 606.5}, "agreement": "The 5 values agree on its sign. They span 21 kJ/mol, or 4% of ωB97M-V's.", "its_parts_kJ_per_mol": {"ωB97M-V electronic energy": 604.1, "spin–orbit shift": -2.7, "PBE0-D3(BJ) zero-point energy": -10.0, "heating to 298 K": 5.0}, "PBE0-D3(BJ)_entropy_at_298_K_J_per_mol_K": 157, "ωB97M-V_Gibbs_energy_at_1_bar_kJ_per_mol": {"298 K": 549, "500 K": 516, "700 K": 483}, "D3(BJ)_dispersion's_part_of_PBE0's_value_kJ_per_mol": 3.0}, "the_broken_bond_in_PBE0-D3(BJ)": {"ligand": "F", "distances_Å": {"Ta–F": 1.933}, "bond_order": 0.65, "relaxed_force_constant_N_per_m": 314, "ligand's_intrinsic_charge_e": -0.56, "ligand's_Bader_charge_e": -0.74, "electronic_energy_to_part_the_unrelaxed_fragments_kJ_per_mol": 689, "their_relaxation_afterwards_kJ_per_mol": {"the rest": -97, "the ligand": 0}}, "ceilings_on_the_rate": {"method": "A rough ceiling, as no path was searched: the equilibrium constant, times the rate at which the two products would rejoin if every collision of hard spheres 5 Å across did so, and at most kT/h. A barrier to rejoining, a change of spin or the need to line up makes the real rate lower, perhaps by powers of ten. It's the forward rate alone, in the high-pressure limit, so a small molecule at a reactor's pressure can be far slower, and a surface far faster. The rates aren't checked against measurements, and an error of 10 kJ/mol changes one 8-fold at 300 °C. The methods share their entropies, whose error can be tenfold too, and isn't in the spread.", "200 °C": {"log10_of_the_rate_per_s": {"ωB97M-V": -47.5, "PBE0-D3(BJ)": -46.3, "r²SCAN-D4": -48.4, "ωB97M(2)": -47.9, "CCSD(T)": -48.7}, "spread_across_methods_in_powers_of_ten": 2.4, "in_ωB97M-V": {"set_by": "the products' parting", "ΔH_kJ_per_mol": 597, "log10_of_the_prefactor_of_exp(−ΔH/RT)_per_s": 18.4}}, "300 °C": {"log10_of_the_rate_per_s": {"ωB97M-V": -36.0, "PBE0-D3(BJ)": -35.0, "r²SCAN-D4": -36.8, "ωB97M(2)": -36.4, "CCSD(T)": -37.0}, "spread_across_methods_in_powers_of_ten": 2.0, "in_ωB97M-V": {"set_by": "the products' parting", "ΔH_kJ_per_mol": 598, "log10_of_the_prefactor_of_exp(−ΔH/RT)_per_s": 18.4}}, "400 °C": {"log10_of_the_rate_per_s": {"ωB97M-V": -28.0, "PBE0-D3(BJ)": -27.1, "r²SCAN-D4": -28.6, "ωB97M(2)": -28.2, "CCSD(T)": -28.7}, "spread_across_methods_in_powers_of_ten": 1.7, "in_ωB97M-V": {"set_by": "the products' parting", "ΔH_kJ_per_mol": 598, "log10_of_the_prefactor_of_exp(−ΔH/RT)_per_s": 18.4}}}, "species": [{"species": "TaF(OH)4", "name": "fluorotetrahydroxotantalum", "formula": "H4FO4Ta", "spin": "singlet", "starts_relaxed": {"by the learned potential": 44, "by DFT, until clearly higher": 4}, "in_PBE0-D3(BJ)": {"bonds_to_the_centre": [{"ligand": "F", "count": 1, "distances_Å": {"Ta–F": 1.933}, "bond_order": 0.65, "relaxed_force_constant_N_per_m": 314, "ligand's_intrinsic_charge_e": -0.56}, {"ligand": "OH", "count": 3, "distances_Å": {"Ta–O": 1.902}, "bond_order": 0.96, "relaxed_force_constant_N_per_m": 355, "ligand's_intrinsic_charge_e": -0.37}, {"ligand": "OH", "count": 1, "distances_Å": {"Ta–O": 1.861}, "bond_order": 1.07, "relaxed_force_constant_N_per_m": 479, "ligand's_intrinsic_charge_e": -0.3}], "angles_degrees": {"F–Ta–O": [86, 87, 179], "O–Ta–O": [93, 94, 119, 120]}, "centre's_charge_e": {"intrinsic": 1.98, "Bader": 3.1}, "dipole_moment_D": 0.08, "highest_filled_level_eV": -9.38, "orbital_gap_eV": 8.4, "zero_point_energy_kJ_per_mol": 145.3, "entropy_at_298_K_J_per_mol_K": 389, "strongest_harmonic_infrared_bands_[cm⁻¹,km/mol]": [[421, 235], [634, 448], [646, 240], [3916, 429], [4023, 303]], "atoms_Å": "Ta 0.000 0.000 0.000; F 1.851 0.080 0.549; O -0.306 -1.039 1.563; H 0.421 -1.245 2.154; O -1.780 -0.036 -0.541; H -2.678 0.039 -0.844; O 0.631 -0.860 -1.576; H 1.569 -1.021 -1.686; O 0.030 1.901 0.122; H 0.841 2.337 0.389"}}, {"species": "Ta(OH)4", "name": "tetrahydroxotantalum", "formula": "H4O4Ta", "spin": "doublet", "⟨S²⟩_in_ωB97M-V": 0.751, "starts_relaxed": {"by the learned potential": 36, "by DFT, until clearly higher": 1}, "in_PBE0-D3(BJ)": {"bonds_to_the_centre": [{"ligand": "OH", "count": 4, "distances_Å": {"Ta–O": 1.904}, "bond_order": 0.98, "relaxed_force_constant_N_per_m": 349, "ligand's_intrinsic_charge_e": -0.38}], "angles_degrees": {"O–Ta–O": [94, 99, 140]}, "centre's_charge_e": {"intrinsic": 1.53, "Bader": 2.52}, "centre's_intrinsic_spin_population": 0.97, "dipole_moment_D": 0.03, "highest_filled_level_eV": -4.79, "orbital_gap_eV": 3.5, "zero_point_energy_kJ_per_mol": 135.4, "entropy_at_298_K_J_per_mol_K": 387, "strongest_harmonic_infrared_bands_[cm⁻¹,km/mol]": [[240, 243], [518, 464], [532, 364], [693, 128], [3970, 725]], "atoms_Å": "Ta 0.000 0.000 0.000; O 0.612 -0.457 -1.743; H 1.176 -1.160 -2.057; O 1.582 0.817 0.675; H 1.968 1.676 0.526; O -1.747 0.475 -0.586; H -2.333 1.188 -0.345; O -0.445 -0.834 1.652; H -0.785 -1.700 1.862"}}, {"species": "F", "name": "fluorine atom", "formula": "F", "smiles": "[F]", "spin": "doublet", "⟨S²⟩_in_ωB97M-V": 0.752}], "run_times": ["search over shapes, conformers and spins, with the learned potential OrbMol-v2, 2 runs (9 to 10 atoms): 60 to 109 s each on 4 vCPUs (AMD EPYC, Intel Xeon).", "PBE0-D3(BJ) relaxations and vibrations, in the DFT code, 3 runs (1 to 10 atoms): 4 to 627 s each on 4 vCPUs (AMD EPYC).", "single points in four functionals, with PBE0's charges and bond orders, in the DFT code, 3 runs (1 to 10 atoms): 3 to 199 s each on 4 vCPUs (AMD EPYC).", "PBE0 single points without and with spin–orbit coupling, in the DFT code, 3 runs (2 to 10 atoms): 3 to 60 s each on 4 vCPUs (AMD EPYC).", "CCSD(T) in a triple-zeta basis, and MP2 in a quadruple-zeta one, in the DFT code, 2 runs (9 to 10 atoms): 91 to 336 s each on 16 vCPUs (AMD EPYC).", "CCSD(T) in a triple-zeta basis, and MP2 in a quadruple-zeta one, in the DFT code (1 atoms): 4 s on 4 vCPUs (AMD EPYC).", "PBE0-D3(BJ) single points of the two unrelaxed fragments, in the DFT code (9 atoms): 22 s on 4 vCPUs (AMD EPYC)."]}